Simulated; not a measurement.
{"formula": "CsTl2VSe4", "space_group": "I-42m", "property": "relaxed structure and formation energy", "method": {"name": "r²SCAN+rVV10", "program": "our DFT code"}, "notes": ["A learned potential took the relaxation's first steps, and DFT finished it. No distortion of lower symmetry was looked for, except any that an order of spins or orbitals brings, so the crystal may be unstable against one.", "The values with spin–orbit coupling rest on a further run, with no atom moved. All the others leave it out. In our tests on six compounds, our DFT code and VASP differed by 0.01 eV per atom on average in the coupling's effect on the formation energy.", "The hull is built from a list of measured and predicted phases of these elements, in the same method. Most of those were relaxed by a learned potential and then loosely by DFT, which in a few left the potential's cell as it was.", "In our tests the cohesive energies of 22 transition metals missed by 0.4 eV per atom on average, and a compound carries its elements' errors in proportion.", "Without spin–orbit coupling, which lowers free atoms of Tl, Pb, Bi and Po, the cohesive energy is too high.", "The formation energy is relative to bcc Cs, hcp Tl, bcc V and trigonal Se.", "Our list of phases has no other structure of this formula, so none was compared.", "The gap in r²SCAN+rVV10 is typically 20 to 30% too narrow, by our tests."], "structure": {"cell": {"a": 7.745, "c": 8.463}, "sites": [["Cs", "2a", 0, 0, 0], ["Tl", "4c", 0, 0.5, 0], ["V", "2b", 0, 0, 0.5], ["Se", "8i", 0.174, 0.174, 0.3514]], "relaxed_in": "r²SCAN+rVV10", "before_relaxation": {"source": "a calculated one from the Open Quantum Materials Database", "space_group": "I-42m", "cell": {"a": 7.859, "c": 8.645}, "sites": [["Cs", "2a", 0, 0, 0], ["Tl", "4c", 0, 0.5, 0], ["V", "2b", 0, 0, 0.5], ["Se", "8i", 0.1726, 0.1726, 0.354]]}}, "values": {"formation_energy_eV_per_atom": -0.849, "energy_above_hull_meV_per_atom": 15, "cohesive_energy_eV_per_atom": 3.5, "band_gap_eV": 1.87, "gap_is_direct": true, "least_direct_gap_eV": 1.87, "density_g_per_cm3": 5.94, "volume_Å3_per_atom": 31.73, "magnetic_order": "none", "formation_energy_with_spin_orbit_eV_per_atom": -0.817, "band_gap_with_spin_orbit_eV": 1.84, "least_direct_gap_with_spin_orbit_eV": 1.84, "dimensions_of_bonding": 3, "is_polar": false, "nearest_neighbours_Å": {"V–Se": 2.28, "Tl–Se": 3.13, "Cs–Se": 3.53}, "neighbours": {"Cs": "8 Se (4 at 3.53 and 4 at 3.79 Å) and 4 Tl at 3.87 Å [CsSe₈ triangular dodecahedron]", "Tl": "4 Se at 3.13 Å, 2 Cs at 3.87 Å and 2 V at 3.87 Å", "V": "4 Se at 2.28 Å [VSe₄ tetrahedron]", "Se": "1 V at 2.28 Å, 2 Tl at 3.13 Å and 2 Cs at 3.53 and 3.79 Å"}, "lowest_mixture_of_other_formulas": [{"formula": "Tl3VSe4", "space_group": "I-43m", "share_of_atoms": 0.667, "formation_energy_eV_per_atom": -0.632, "structure_is_from": "the Materials Project"}, {"formula": "Cs3VSe4", "space_group": "Pnma", "share_of_atoms": 0.333, "formation_energy_eV_per_atom": -1.328, "structure_is_from": "Alexandria"}], "energy_above_that_mixture_meV_per_atom": 15}, "notes_on_the_results": {"notes": ["Through its 4 Se, Tl shares edges with 2 V, and corners with 4 Tl (Tl–Se–Tl 122°). Through its 4 Se, V shares edges with 4 Tl. That count leaves out Cs.", "No moments survive from a start with parallel spins.", "The band gap is direct, at the zone-boundary point k = (0.5, 0.5, 0). Here k is in the reciprocal axes of the conventional cell."], "on_the_method": {"known_error": "On compounds with a large volume per atom in our tests, it missed measured formation enthalpies by 0.06 eV per atom and volumes by 1.7% on average. Its competing phases and elements may have used any of our builds. Put on one zero, their energies agreed within 0.13 meV per atom in nine of ten, but about one magnetic run in fifty ended in another state."}}, "run_times": {"relaxation_and_ground_state": ["The learned potential PET-OMat, first guess at the structure, which DFT may not use (8 atoms): 9 s on 4 vCPUs (AMD EPYC).", "Our DFT code, r²SCAN+rVV10 single point, 3 runs (8 atoms): from 11 s (3×3×3 k-mesh) to 19 s (192 k-points) on 4 vCPUs (Intel Xeon), summing to 47 s.", "Our DFT code, r²SCAN+rVV10 relaxation (8 atoms, 32 k-points, 5 steps): 20 s on 4 vCPUs (Intel Xeon).", "Our DFT code, r²SCAN+rVV10 single point with band energies, 2 runs (8 atoms, 45 k-points): 10 s (bands at 4 k-points) and 22 s (bands at 37 k-points) on 4 vCPUs (Intel Xeon).", "Our DFT code, r²SCAN+rVV10+SOC single point with band energies (8 atoms, 3×3×3 k-mesh, bands at 7 k-points): 24 s on 4 vCPUs (Intel Xeon).", "Together these used 8.8 vCPU-minutes."]}}